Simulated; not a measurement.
{"formula": "BaAgAmS3", "space_group": "C2/m", "property": "orbital make-up of the electronic states", "method": {"name": "r²SCAN+rVV10, with Löwdin's projections of the states", "program": "our DFT code", "known_error": "In our tests on 61 crystals, our DFT code and VASP agreed within 0.05 eV on a centre and 1 point on a share nine times in ten, but another choice of orbitals often changes a share by 10 to 60% of itself, and typically moves a centre by 0.1 eV, or by 0.3 for an early metal's d and 0.7 for a metal's p."}, "notes": ["Our DFT code projects the states on free atoms' orbitals, made orthogonal by Löwdin's method, and our own script averages over energy, so counts and shares are approximate.", "A shell's centre is the mean energy of the middle 80% of its filled states, over all its element's atoms, and its marks are the means around their 10% and 90% points. Its count includes its share of the bonds, so a formally empty shell has one too.", "Energies are from the Fermi level, and states are counted down to −12 eV, or −17 for Ba 5p, Am 6d and S 3p. A shell may have gaps between its marks, so its centre is a mean and needn't be a level. Weight in a distant band can pull a mark far out, and the centre too.", "In reality the 5f states of Am are much changed by spin–orbit coupling and by correlation, which are left out, so their figures are only a rough guide.", "Densities of states are of both spins, and are converged to about 5%, except beside narrow peaks and in dips. Those at the Fermi level are averaged over about 0.1 eV, so beside a steep edge they take in its tail.", "The rest of the states lies in shells that aren't named, such as most elements' outer s, or in no orbital, as between the atoms. Most metals' empty p shells aren't projected on, so their neighbours' counts and shares take in part of that weight.", "The empty d shell of Ba is projected on for the shares, and not for the counts.", "The d shells of Ba and Am are wide enough to take in part of the neighbours' states, so their weight in the filled states and at the Fermi level can be too high.", "These states are calculated without spin–orbit coupling, which would split Ba 5p.", "The remaining notes are on the crystal's structure and ground state.", "Nearly all the compounds of Am from which the hull is built are copies of like elements' compounds, so a missing competing phase is likelier than usual.", "A partly filled 5f shell has several states in r²SCAN, and a calculation can end in one that is up to 0.1 eV per atom above the lowest, with another gap and another ranking of the magnetic orders. In our tests against measurement, r²SCAN bound trivalent americium too weakly, by about 0.8 eV for each Am atom, and tetravalent by 0.4. So it can make americium divalent where it really isn't.", "The ground state's moments on americium are the spins alone, without the orbital moments that spin–orbit coupling brings. In trivalent americium, the usual kind, the orbital moment cancels the spin, so americium may really have no moment.", "r²SCAN puts the filled 5f levels of americium too high and the empty ones too low, which can close a gap, and then makes its magnetic order unreliable.", "r²SCAN+rVV10 can give a metal moments that are too large, or that the real one lacks, and can choose the wrong order."], "caution": "The crystal's structure or ground state is in some doubt; see the notes after the results.", "values": {"filled_shells": {"Ag 4d": {"electrons_per_atom": 9.8, "centre_eV": -3.69, "lower_mark_eV": -4.7, "upper_mark_eV": -1.9}, "Ba 5p": {"electrons_per_atom": 6.0, "centre_eV": -12.64, "lower_mark_eV": -13.5, "upper_mark_eV": -11.4}, "Am 6d": {"electrons_per_atom": 2.0, "centre_eV": null, "lower_mark_eV": null, "upper_mark_eV": -1.9}, "Am 5f": {"electrons_per_atom": 6.4, "centre_eV": -0.81, "lower_mark_eV": -1.9, "upper_mark_eV": -0.3}, "S 3p": {"electrons_per_atom": 4.9, "centre_eV": -2.71, "lower_mark_eV": -4.5, "upper_mark_eV": -1.2}}, "states_at_the_fermi_level_per_eV_per_atom": 0.36, "mean_states_per_eV_per_atom_in_ranges_from_the_fermi_level": {"−1.5 to 0 eV": 0.97, "−0.3 to 0 eV": 0.47, "0 to 0.3 eV": 0.41, "0 to 1.5 eV": 0.12}, "shares_at_the_fermi_level_percent": {"Am 5f": 68, "S 3p": 23, "Ba 5d": 2, "Ag 4d": 2, "Am 6d": 2, "the rest": 3}, "states_at_the_fermi_level_per_eV_per_atom_of_its_element": {"Ag 4d": 0.041, "Ba 5d": 0.053, "Am 6d": 0.033, "Am 5f": 1.45, "S 3p": 0.17}}, "structure": {"cell": {"a": 17.506, "b": 4.127, "c": 8.537, "beta": 104.11}, "sites": [["Ag", "4i", 0.0144, 0, 0.7051], ["Ba", "4i", 0.365, 0, 0.9328], ["Am", "4i", 0.3367, 0, 0.4183], ["S", "2a", 0, 0, 0], ["S", "2d", 0, 0.5, 0.5], ["S", "4i", 0.1731, 0, 0.3647], ["S", "4i", 0.1745, 0, 0.807]], "relaxed_in": "r²SCAN+rVV10", "starting_structure": "a guess, made by putting other elements into another crystal's structure, with its cell estimated from like compounds, by learned potentials and a fit to DFT's volumes"}, "ground_state": {"method": "r²SCAN+rVV10", "program": "our DFT code", "energy_above_hull_meV_per_atom": 21, "magnetic_order": "ferromagnetic", "kind_of_order_is_decided_in_this_method": false}, "notes_on_the_results": {"notes": ["Part of Am 6d lies far down, among the s bands, which pull its lower mark down to −12.9 eV, and can pull its centre too, which comes out at −5.07 eV, so neither is given as a value.", "Within 1.5 eV of the Fermi level the density of states, per eV and atom and averaged over about 0.1 eV, is highest (2.10) at −0.70 eV. It stays above half of that from −1.13 to −0.53 eV. Unaveraged, it is under 0.002, as in a gap or a very light band, from about +0.63 to +1.03 eV.", "The remaining notes are on the crystal's structure and ground state.", "The crystal lies 21 meV per atom above another structure of this formula, one built by analogy with a form of BaNdAgS₃, in space group Cmcm.", "The magnetic order is undecided, since the lowest states are too close to rank with confidence.", "Spin–orbit coupling takes the ground state's density of states at the Fermi level from 0.36 to 0.44 per eV per atom."]}, "run_times": {"this_property": ["Our DFT code, r²SCAN+rVV10 single point with density of states, 2 runs (12 atoms, 405 k-points, 2,048-point k-mesh for the density of states, spin-polarised): 3.6 to 7.3 min each on 16 vCPUs (Intel Xeon).", "Of these, the runs added for the analysis of the shells (methods run: r²SCAN+rVV10) used 58 vCPU-minutes.", "Of these, the runs added for the analysis of the Fermi level (methods run: r²SCAN+rVV10) used 1.9 vCPU-hours.", "A calculation may also rest on runs that weren't added for it."]}}